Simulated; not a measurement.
{"formula": "Ba7Sr5W4N16", "space_group": "P2_1", "property": "spin–orbit splittings at the band edges", "method": {"name": "r²SCAN with spin–orbit coupling", "program": "dft", "known_error": "In our tests on 11 semiconductors with no atom heavier than tellurium, r²SCAN's split-off energies were typically 5% under the measured ones (in Carrier and Wei, arXiv:cond-mat/0403409), while its gaps are usually too narrow, and its spin splittings have had only one test against measurement (Sakano et al., arXiv:1205.3005)."}, "notes": ["The bands, and so the gap, were made self-consistent with spin–orbit coupling, with no atom moved.", "Coordinates of k are in the reciprocal axes of the conventional cell.", "The remaining notes are on the crystal's structure and ground state.", "The gap in r²SCAN is typically 20 to 30% too narrow, by our tests."], "structure": {"cell": {"a": 10.042, "b": 10.64, "c": 12.041, "beta": 90.08}, "sites": [["Ba", "2a", 0.0512, 0, 0.3788], ["Ba", "2a", 0.0548, 0.5012, 0.1168], ["Ba", "2a", 0.1226, 0.8024, 0.6438], ["Ba", "2a", 0.3744, 0.7421, 0.3523], ["Ba", "2a", 0.3775, 0.2435, 0.1469], ["Ba", "2a", 0.4382, 0.0446, 0.8839], ["Ba", "2a", 0.4436, 0.5432, 0.6164], ["Sr", "2a", 0.1275, 0.3063, 0.8625], ["Sr", "2a", 0.2167, 0.3944, 0.3947], ["Sr", "2a", 0.2163, 0.8961, 0.1047], ["Sr", "2a", 0.2831, 0.6484, 0.897], ["Sr", "2a", 0.2839, 0.149, 0.6054], ["W", "2a", 0.0426, 0.6759, 0.3811], ["W", "2a", 0.0472, 0.1745, 0.112], ["W", "2a", 0.4497, 0.3679, 0.8842], ["W", "2a", 0.4531, 0.8677, 0.6158], ["N", "2a", 0.0501, 0.5409, 0.8268], ["N", "2a", 0.0564, 0.0471, 0.6845], ["N", "2a", 0.0679, 0.7782, 0.9695], ["N", "2a", 0.0717, 0.2781, 0.5355], ["N", "2a", 0.1211, 0.7777, 0.2727], ["N", "2a", 0.1253, 0.273, 0.223], ["N", "2a", 0.174, 0.6126, 0.4772], ["N", "2a", 0.1785, 0.1152, 0.0145], ["N", "2a", 0.3218, 0.4316, 0.9824], ["N", "2a", 0.3245, 0.9313, 0.5181], ["N", "2a", 0.364, 0.2672, 0.7789], ["N", "2a", 0.3713, 0.7649, 0.7219], ["N", "2a", 0.4302, 0.2661, 0.4658], ["N", "2a", 0.4326, 0.765, 0.0357], ["N", "2a", 0.4482, 0.4955, 0.316], ["N", "2a", 0.4506, 0.9955, 0.1832]], "relaxed_in": "r²SCAN", "starting_structure": "a guess, made by putting other elements into another crystal's structure, and relaxing or resizing it with learned potentials"}, "values": {"r²SCAN_gap_without_the_coupling_eV": 2.56, "r²SCAN_gap_with_the_coupling_eV": 2.56, "valence_top_at": "Γ", "conduction_bottom_at": "zone-boundary point k = (0, 0, 0.5)", "valence_spin_splitting_meV": 0, "valence_spin_splitting_coefficient_α_eV_Å": "under 0.05", "conduction_spin_splitting_meV": 0, "conduction_spin_splitting_coefficient_α_eV_Å": "under 0.05"}, "ground_state": {"method": "r²SCAN", "program": "dft", "energy_above_hull_meV_per_atom": 0, "magnetic_order": "none"}, "notes_on_the_results": {"notes": ["Without the coupling, neither edge is a threefold level that lies clear of the other bands, so no split-off energy is given.", "Spins at the valence edge: the band's two branches lie within 1 meV of each other. Near Γ they have no splitting that is linear in k, or one with a coefficient under 0.05 eV Å. The fit gives about 0.025, which is too small to be resolved here.", "Spins at the conduction edge: the band's two branches lie within 1 meV of each other. Near the zone-boundary point k = (0, 0, 0.5) they have no splitting that is linear in k, or one with a coefficient under 0.05 eV Å. The fit gives about 0.013, which is too small to be resolved here."]}, "run_times": {"this_property": ["r²SCAN+SOC single point with band energies (64 atoms, 8 k-points, with a search for the band edges over many further k-points): 14 min on 16 vCPUs (AMD EPYC)."]}}